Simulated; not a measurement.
{"formula": "Li4FeW3O12", "space_group": "P2", "property": "electric field gradients and quadrupole couplings", "method": {"name": "r²SCAN+U (U = 2.5 eV on Fe and 3 eV on W)", "program": "dft", "known_error": "In our tests on 74 crystals, none a known magnet or with a U, 83 quadrupole couplings lay typically 10% from the measured ones, but small ones can be far off, and in four salts with nearly degenerate d orbitals Fe's Mössbauer splittings were mostly 1.6 to 3 times too large."}, "notes": ["The gradients are for atoms at rest. Vzz is the tensor's principal value of largest size. A coupling is the size of eQVzz/h, for the isotope's tabulated quadrupole moment Q (Stone, IAEA, INDC(NDS)-0833, 2021). A site's number counts its element's sites in the structure's order.", "Spin–orbit coupling is left out, which can move the gradients at and beside W. In our tests it moved some heavy elements' by next to nothing, and Bi's in Bi₂Se₃ by over half.", "We haven't compared a gradient at W1, W2 and W3 with measurement, so the known error doesn't cover it.", "The gradients are those of the magnetic state, whose order, uneven filling of the orbitals or slight distortion can give a site a gradient or an asymmetry that the structure's symmetry forbids. Where it makes a site's atoms differ, the largest is given. An NQR line leaves out the hyperfine field of that order, which would split it.", "The remaining notes are on the crystal's structure and ground state.", "In our tests on oxides, the gap in r²SCAN with a U missed measured ones by 0.5 eV on average, and was about as often too wide as too narrow.", "r²SCAN+U can choose the wrong magnetic order, or give one to a crystal that really has none."], "caution": "Some of these results are doubtful; see the notes after them.", "values": {"sites": {"Li1": {"Vzz_1e21_V_per_m2": 0.089, "asymmetry": 0.52, "Vzz_axis": "at 80° to its shortest bond (to O)", "isotope": "7Li", "quadrupole_coupling_size_MHz": 0.086, "highest_NQR_line_MHz": 0.045}, "Li2": {"Vzz_1e21_V_per_m2": -0.24, "asymmetry": 0.41, "Vzz_axis": "at 23° to its shortest bond (to O)", "isotope": "7Li", "quadrupole_coupling_size_MHz": 0.23, "highest_NQR_line_MHz": 0.118}, "Li3": {"Vzz_1e21_V_per_m2": -0.31, "asymmetry": 0.29, "Vzz_axis": "at 17° to its shortest bond (to O)", "isotope": "7Li", "quadrupole_coupling_size_MHz": 0.303, "highest_NQR_line_MHz": 0.154}, "Li4": {"Vzz_1e21_V_per_m2": -0.08, "asymmetry": 0.1, "Vzz_axis": "at 37° to its shortest bond (to O)", "isotope": "7Li", "quadrupole_coupling_size_MHz": 0.078, "highest_NQR_line_MHz": 0.039}, "Fe": {"Vzz_1e21_V_per_m2": -15.1, "asymmetry": 0.95}, "W1": {"Vzz_1e21_V_per_m2": -61.6, "asymmetry": 0.16}, "W2": {"Vzz_1e21_V_per_m2": 18.0, "asymmetry": 0.87}, "W3": {"Vzz_1e21_V_per_m2": -23.9, "asymmetry": 0.41}, "O1": {"Vzz_1e21_V_per_m2": 2.96, "asymmetry": 0.82, "isotope": "17O", "quadrupole_coupling_size_MHz": 1.83, "highest_NQR_line_MHz": 0.498}, "O2": {"Vzz_1e21_V_per_m2": 1.36, "asymmetry": 0.47, "isotope": "17O", "quadrupole_coupling_size_MHz": 0.841, "highest_NQR_line_MHz": 0.243}, "O3": {"Vzz_1e21_V_per_m2": 2.87, "asymmetry": 0.55, "isotope": "17O", "quadrupole_coupling_size_MHz": 1.78, "highest_NQR_line_MHz": 0.507}, "O4": {"Vzz_1e21_V_per_m2": 1.67, "asymmetry": 0.68, "isotope": "17O", "quadrupole_coupling_size_MHz": 1.03, "highest_NQR_line_MHz": 0.288}, "O5": {"Vzz_1e21_V_per_m2": -2.43, "asymmetry": 0.77, "isotope": "17O", "quadrupole_coupling_size_MHz": 1.5, "highest_NQR_line_MHz": 0.413}, "O6": {"Vzz_1e21_V_per_m2": -2.48, "asymmetry": 0.91, "isotope": "17O", "quadrupole_coupling_size_MHz": 1.53, "highest_NQR_line_MHz": 0.412}}}, "structure": {"cell": {"a": 4.934, "b": 8.823, "c": 4.993, "beta": 90.61}, "sites": [["Li", "1a", 0, 0, 0], ["Li", "1b", 0, 0.3509, 0.5], ["Li", "1c", 0.5, 0.8702, 0], ["Li", "1d", 0.5, 0.5083, 0.5], ["Fe", "1a", 0, 0.6025, 0], ["W", "1b", 0, 0.7659, 0.5], ["W", "1c", 0.5, 0.311, 0], ["W", "1d", 0.5, 0.0845, 0.5], ["O", "2e", 0.1912, 0.8071, 0.8095], ["O", "2e", 0.2269, 0.6318, 0.3415], ["O", "2e", 0.2601, 0.9535, 0.3467], ["O", "2e", 0.2643, 0.4397, 0.839], ["O", "2e", 0.2951, 0.2694, 0.3114], ["O", "2e", 0.2968, 0.128, 0.8087]], "relaxed_in": "r²SCAN+U (U = 2.5 eV on Fe and 3 eV on W)", "starting_structure": "a calculated one from the Materials Project"}, "ground_state": {"method": "r²SCAN+U", "program": "dft", "energy_above_hull_meV_per_atom": 55, "magnetic_order": "ferromagnetic", "kind_of_order_is_decided_in_this_method": false}, "notes_on_the_results": {"notes": ["Where the asymmetry is near 1, Vzz's sign and axis say little.", "The remaining notes are on the crystal's structure and ground state.", "The magnetic order is undecided, since the lowest states are too close to rank with confidence.", "The gap depends on the order: in r²SCAN+U and on the same k-points, another state, with opposed spins and no net moment, has a gap that is 0.08 eV wider.", "The electrons with a U may settle in several states, and this is the lowest that a search found in this cell."]}, "run_times": {"this_property": ["r²SCAN+U single point with electric field gradients (20 atoms, 180 k-points, spin-polarised): 1.7 min on 16 vCPUs (Intel Xeon)."]}}